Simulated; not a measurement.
{"formula": "Ti2TaV2B6", "space_group": "Cmmm", "property": "optical response and colour of a metal", "method": {"name": "r²SCAN", "program": "dft", "known_error": "In our tests on 21 metals, its reflectance near 633 nm missed the measured one by 4 percentage points in the median, but by 19 to 28 in copper, TiN and AuAl₂, and in an earlier test by 38 in VN."}, "notes": ["The spectrum is that of independent particles, without local fields or spin–orbit coupling. The free electrons' damping isn't calculated, but taken as 0.1 eV. The transitions between bands are smeared by 0.1 eV, and their lifetimes, which would smooth peaks and dips, are left out.", "A reflectance is a flat surface's at normal incidence, and the colour is that of its mirror reflection in daylight. They and ε are means over polarisations. The film is free-standing and has that mean ε, and the sunlight is AM1.5G. The sphere is far smaller than the wavelength, and a value for a range is a mean over photon energy.", "The lowest plasmon is taken as the first energy at which ε₁ rises through zero with an ε₂ under 2, or under 5 if that zero is sharp. The strongest peak of energy loss can lie far higher. Over 8 eV ε₁ often grazes zero, so the plasmon can be many eV wide, and another zero could have counted. Its energy hasn't been tested against measurement."], "structure": {"cell": {"a": 3.029, "b": 21.806, "c": 3.181}, "sites": [["Ti", "4i", 0, 0.3814, 0], ["Ta", "2a", 0, 0, 0], ["V", "4j", 0, 0.197, 0.5], ["B", "4i", 0, 0.2725, 0], ["B", "4j", 0, 0.0854, 0.5], ["B", "4j", 0, 0.4578, 0.5]], "relaxed_in": "r²SCAN", "starting_structure": "a calculated one from the Open Quantum Materials Database"}, "values": {"unscreened_plasma_energy_of_free_electrons_eV": 3.37, "least_unscreened_plasma_energy_over_polarisations_eV": 2.91, "polarisation_of_plasmon_and_onset": "along a", "lowest_plasmon_eV": 22.73, "interband_onset_eV": null, "reflectance_percent": {"450 nm": 47, "550 nm": 51, "633 nm": 52, "650 nm": 52}, "permittivity_at_633_nm": {"ε1": 4.4, "ε2": 21}, "interband_ε2": {"0.5 eV": 60, "0.75 eV": 47, "1 eV": 37, "1.25 eV": 30, "1.5 eV": 25, "2 eV": 21, "3 eV": 18, "5 eV": 10}, "colour_CIELAB": {"L*": 76, "a*": 0, "b*": 3, "C*": 3}, "sunlight_absorbed_by_an_opaque_piece_percent": 44, "daylight_through_a_10_nm_film_percent": 22, "width_of_hyperbolic_range_eV": 0.0, "absorption_of_a_small_sphere_in_water_um2_per_um3": {"400 to 700 nm": 12, "700 to 1350 nm": 5.0}, "mean_interband_ε2_from_800_to_2500_nm": 38}, "ground_state": {"method": "r²SCAN", "program": "dft", "energy_above_hull_meV_per_atom": 57, "magnetic_order": "none"}, "notes_on_the_results": {"notes": ["The free electrons' plasma energy is 3.37 eV (4.0 along a, 2.9 along b and 3.1 along c). The plasmon is given for light polarised along a, where the crystal conducts best. That polarisation's ε₁ first rises through zero at 1.33 eV, but with an ε₂ of 22 that is too damped to count as a plasmon. The lowest zero that is sharp, or has little loss, is the plasmon at 22.73 eV.", "For light polarised along a, the ε₂ of the transitions between bands is already over 1 at 0.3 eV, the lowest energy that is looked at, so no onset is given. A clear window, in which it stays under 1 just above the plasmon, is looked for only where the plasmon lies under 5 eV.", "The absorption of a small sphere of it in water has no strong, clear peak between 0.5 and 5 eV, but rises to 48 μm² per μm³ by 5 eV. The sphere's plasmon needs ε₁ near −3.5 and a small ε₂.", "From 0.39 eV to 1.83 eV, ε₁ is negative for one polarisation and positive for another, and that is the widest of several such stretches. But to count as hyperbolic it has to be larger in size than ε₂ in both, and no such range is 0.05 eV wide. Within that stretch it comes nearest at 0.90 eV, where ε is −7.7 + 37i along a, 1.5 + 51i along b and 8.2 + 39i along c."]}, "run_times": {"this_property": ["r²SCAN single point with independent-particle optics (11 atoms, 630 k-points, 315-point k-mesh for the optics, 104 bands, k·p interpolation between the k-points): 1.8 min on 4 vCPUs (Intel Xeon)."]}}